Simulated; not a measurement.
{"formula": "Ba2YInS5", "space_group": "Cmc2_1", "property": "Raman spectrum", "method": {"name": "harmonic modes at Γ, from force constants by displacements in r²SCAN+rVV10, and Born charges and Raman tensors by perturbation theory in r²SCAN, with Placzek's formula for a powder's areas at 532 nm and 300 K, off resonance", "program": "The DFT code, with our own scripts for the modes, their symmetries and their areas", "known_error": "In our tests on 40 insulators, half of 110 measured Raman lines were met within 1.4%, and nine in ten within 7%; the line of largest area was the one that is measured strongest in 8 of 10 crystals (whose spectra we took from memory), and no efficiency was set against a measured one."}, "notes": ["Strongest means of largest area. Widths aren't calculated, and a narrow line may stand taller.", "Only a few kinds of bond are examined in naming a mode's motion, so it may also stretch others.", "Polar modes are given at their transverse frequencies, with only the Raman area that is scattered within about 15 cm⁻¹ of those. Their longitudinal and oblique waves scatter at other frequencies, and are left out of the lines, the total and the shares.", "Stability away from Γ wasn't calculated.", "The remaining notes are on the crystal's structure and ground state.", "The gap in r²SCAN+rVV10 is typically 20 to 30% too narrow, by our tests."], "caution": "Some of these results are doubtful; see the notes after them.", "structure": {"cell": {"a": 4.12, "b": 17.97, "c": 12.887}, "sites": [["Ba", "4a", 0, 0.115, 0], ["Ba", "4a", 0, 0.1343, 0.3705], ["Y", "4a", 0, 0.2121, 0.6645], ["In", "4a", 0, 0.4518, 0.2411], ["S", "4a", 0, 0.0508, 0.6323], ["S", "4a", 0, 0.2893, 0.0269], ["S", "4a", 0, 0.3154, 0.3087], ["S", "4a", 0, 0.3581, 0.6821], ["S", "4a", 0, 0.4944, 0.9116]], "relaxed_in": "r²SCAN+rVV10", "starting_structure": "a calculated one from the Alexandria database"}, "values": {"lines_allowed_by_symmetry": 51, "strongest_line_cm-1": 341, "strongest_line_percent_of_area": 14, "strongest_line_efficiency_1e-9_per_cm_per_sr": 360, "total_efficiency_1e-9_per_cm_per_sr": 2500, "lines": [{"frequency_cm-1": 51, "symmetry": "A1", "area_percent_of_strongest": 95, "kinetic_energy_and_motion": "In 51%, Ba 33%"}, {"frequency_cm-1": 51, "symmetry": "A1", "area_percent_of_strongest": 34, "kinetic_energy_and_motion": "Ba 32%, S 28%, In 21%"}, {"frequency_cm-1": 57, "symmetry": "A2", "area_percent_of_strongest": "<1", "kinetic_energy_and_motion": "In 42%, S 22%, Y 21%"}, {"frequency_cm-1": 59, "symmetry": "B2", "area_percent_of_strongest": "<1", "kinetic_energy_and_motion": "Ba 72%"}, {"frequency_cm-1": 62, "symmetry": "A2", "area_percent_of_strongest": 3, "kinetic_energy_and_motion": "Ba 71%, In 17%"}, {"frequency_cm-1": 66, "symmetry": "A1", "area_percent_of_strongest": 40, "kinetic_energy_and_motion": "Ba 66%, In 21%"}, {"frequency_cm-1": 69, "symmetry": "B1", "area_percent_of_strongest": 36, "kinetic_energy_and_motion": "In 47%, Ba 37%"}, {"frequency_cm-1": 73, "symmetry": "A2", "area_percent_of_strongest": 1, "kinetic_energy_and_motion": "Ba 91%"}, {"frequency_cm-1": 74, "symmetry": "B2", "area_percent_of_strongest": 11, "kinetic_energy_and_motion": "In 64%, S 29%"}, {"frequency_cm-1": 77, "symmetry": "B2", "area_percent_of_strongest": "<1", "kinetic_energy_and_motion": "In 47%, Ba 25%, Y 17%"}, {"frequency_cm-1": 81, "symmetry": "B1", "area_percent_of_strongest": "<1", "kinetic_energy_and_motion": "Ba 88%"}, {"frequency_cm-1": 85, "symmetry": "B2", "area_percent_of_strongest": "<1", "kinetic_energy_and_motion": "Ba 66%"}, {"frequency_cm-1": 87, "symmetry": "A1", "area_percent_of_strongest": 2, "kinetic_energy_and_motion": "Ba 51%, S 19%, In 16%"}, {"frequency_cm-1": 91, "symmetry": "B1", "area_percent_of_strongest": "<1", "kinetic_energy_and_motion": "Y 52%, S 19%, Ba 16%"}, {"frequency_cm-1": 91, "symmetry": "A2", "area_percent_of_strongest": "<1", "kinetic_energy_and_motion": "Y 53%, In 25%, S 17%"}, {"frequency_cm-1": 99, "symmetry": "B2", "area_percent_of_strongest": "<1", "kinetic_energy_and_motion": "Ba 88%"}, {"frequency_cm-1": 102, "symmetry": "A1", "area_percent_of_strongest": 3, "kinetic_energy_and_motion": "Ba 56%, S 18%, In 18%"}, {"frequency_cm-1": 110, "symmetry": "B2", "area_percent_of_strongest": 5, "kinetic_energy_and_motion": "Y 38%, S 31%, Ba 30%"}, {"frequency_cm-1": 120, "symmetry": "A1", "area_percent_of_strongest": 14, "kinetic_energy_and_motion": "Ba 45%, S 27%, Y 26%"}, {"frequency_cm-1": 129, "symmetry": "A1", "area_percent_of_strongest": 7, "kinetic_energy_and_motion": "Ba 49%, S 29%"}, {"frequency_cm-1": 141, "symmetry": "B2", "area_percent_of_strongest": 1, "kinetic_energy_and_motion": "Ba 50%, Y 23%, S 20%"}, {"frequency_cm-1": 168, "symmetry": "B1", "area_percent_of_strongest": 15, "kinetic_energy_and_motion": "S 95%"}, {"frequency_cm-1": 171, "symmetry": "A2", "area_percent_of_strongest": 13, "kinetic_energy_and_motion": "S 91%"}, {"frequency_cm-1": 174, "symmetry": "A2", "area_percent_of_strongest": 8, "kinetic_energy_and_motion": "S 93%"}, {"frequency_cm-1": 176, "symmetry": "B1", "area_percent_of_strongest": 3, "kinetic_energy_and_motion": "S 88%"}, {"frequency_cm-1": 178, "symmetry": "B2", "area_percent_of_strongest": 9, "kinetic_energy_and_motion": "S 76%, Y 20%"}, {"frequency_cm-1": 179, "symmetry": "A1", "area_percent_of_strongest": 3, "kinetic_energy_and_motion": "S 86%"}, {"frequency_cm-1": 180, "symmetry": "B1", "area_percent_of_strongest": 9, "kinetic_energy_and_motion": "S 82%"}, {"frequency_cm-1": 182, "symmetry": "A2", "area_percent_of_strongest": 5, "kinetic_energy_and_motion": "S 85%"}, {"frequency_cm-1": 183, "symmetry": "A1", "area_percent_of_strongest": 17, "kinetic_energy_and_motion": "S 77%, Y 16%"}, {"frequency_cm-1": 189, "symmetry": "B2", "area_percent_of_strongest": 6, "kinetic_energy_and_motion": "S 92%"}, {"frequency_cm-1": 199, "symmetry": "A1", "area_percent_of_strongest": 19, "kinetic_energy_and_motion": "S 84%"}, {"frequency_cm-1": 203, "symmetry": "B2", "area_percent_of_strongest": 3, "kinetic_energy_and_motion": "S 86%"}, {"frequency_cm-1": 214, "symmetry": "A1", "area_percent_of_strongest": 1, "kinetic_energy_and_motion": "S 67%, Y 32%"}, {"frequency_cm-1": 214, "symmetry": "B2", "area_percent_of_strongest": "<1", "kinetic_energy_and_motion": "S 89%"}, {"frequency_cm-1": 224, "symmetry": "A2", "area_percent_of_strongest": "<1", "kinetic_energy_and_motion": "S 88%"}, {"frequency_cm-1": 225, "symmetry": "B1", "area_percent_of_strongest": 1, "kinetic_energy_and_motion": "S 90%"}, {"frequency_cm-1": 238, "symmetry": "B2", "area_percent_of_strongest": "<1", "kinetic_energy_and_motion": "S 90%"}, {"frequency_cm-1": 245, "symmetry": "A1", "area_percent_of_strongest": 13, "kinetic_energy_and_motion": "S 80%, Y 19%"}, {"frequency_cm-1": 255, "symmetry": "A1", "area_percent_of_strongest": 27, "kinetic_energy_and_motion": "S 92%"}, {"frequency_cm-1": 264, "symmetry": "A1", "area_percent_of_strongest": 16, "kinetic_energy_and_motion": "S 90%; stretches In–S"}, {"frequency_cm-1": 266, "symmetry": "B2", "area_percent_of_strongest": 12, "kinetic_energy_and_motion": "S 88%"}, {"frequency_cm-1": 275, "symmetry": "A1", "area_percent_of_strongest": 78, "kinetic_energy_and_motion": "S 86%; stretches In–S"}, {"frequency_cm-1": 277, "symmetry": "B2", "area_percent_of_strongest": 21, "kinetic_energy_and_motion": "S 87%"}, {"frequency_cm-1": 281, "symmetry": "B2", "area_percent_of_strongest": 7, "kinetic_energy_and_motion": "S 92%"}, {"frequency_cm-1": 285, "symmetry": "A1", "area_percent_of_strongest": 23, "kinetic_energy_and_motion": "S 92%"}, {"frequency_cm-1": 295, "symmetry": "B2", "area_percent_of_strongest": 9, "kinetic_energy_and_motion": "S 79%, Y 17%"}, {"frequency_cm-1": 299, "symmetry": "B1", "area_percent_of_strongest": 22, "kinetic_energy_and_motion": "S 84%, In 16%; stretches In–S"}, {"frequency_cm-1": 300, "symmetry": "A2", "area_percent_of_strongest": "<1", "kinetic_energy_and_motion": "S 85%; stretches In–S"}, {"frequency_cm-1": 341, "symmetry": "A1", "area_percent_of_strongest": 100, "kinetic_energy_and_motion": "S 80%, In 19%; stretches In–S"}, {"frequency_cm-1": 357, "symmetry": "B2", "area_percent_of_strongest": 11, "kinetic_energy_and_motion": "S 77%, In 23%; stretches In–S"}], "optical_modes_by_where_symmetry_allows_them": {"Raman": "9A2", "Raman and infrared": "17A1 + 8B1 + 17B2"}, "mean_electronic_permittivity": 5.34}, "ground_state": {"method": "r²SCAN+rVV10", "program": "dft", "energy_above_hull_meV_per_atom": 5, "magnetic_order": "none"}, "notes_on_the_results": {"notes": ["The line at 51 cm⁻¹ is 95% as strong as the strongest, so a small error could make them change places.", "In the vibration at 341 cm⁻¹, with the largest move of an atom taken as 0.1 Å, the first-order changes of length include −0.01 to +0.13 Å for In–S (2.40 to 2.60 Å long, and changing most at 2.40) and −0.02 to +0.01 Å for Ba–S (3.14 to 3.69 Å long, and changing most at 3.14).", "For the three strongest lines, the sites with at least 15% of the kinetic energy are: S5 (78%) and In (19%) in the A1 line at 341 cm⁻¹; In (51%) and Ba2 (29%) in the A1 line at 51 cm⁻¹; S1 (59%) and S3 (21%) in the A1 line at 275 cm⁻¹. An element's sites are numbered in the structure's order.", "With a least direct gap of only 2.14 eV in r²SCAN+rVV10, the Raman strengths are rough, and in our test a gap of 1.2 eV gave ZnO the wrong strongest line. They grow fast as a gap narrows, so any error in the gap shows in them, and a laser of 2.33 eV that is near the real gap, or above it, gives other strengths, by resonance."]}, "run_times": {"this_property": ["r²SCAN+rVV10 finite-difference Γ-point phonons with their ground state (18 atoms, 40 k-points): 2.8 min on 16 vCPUs (AMD EPYC).", "r²SCAN DFPT permittivity and Born charges with their ground state (18 atoms, 40 k-points, further k-points of its own for the field's response): 37 s on 16 vCPUs (AMD EPYC).", "r²SCAN DFPT Raman tensors and χ⁽²⁾ with their ground state (18 atoms, 20 k-points, 160-point k-mesh for the density and further k-points of its own for the field's response): 4.5 min on 16 vCPUs (Intel Xeon).", "Together these used 2.1 vCPU-hours."]}}